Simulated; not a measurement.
{"material": "amorphous As₂₉Ge₁₅S₄₆Te₁₀", "family": "infrared chalcogenide glasses", "design": {"base": "S", "second": "As", "second_percent": 29, "third": "Te", "third_percent": 10, "fourth": "Ge", "fourth_percent": 15}, "nominal_atomic_percent": {"As": 29.0, "Ge": 15.0, "S": 46.0, "Te": 10.0}, "method": "A learned potential (a NEP) cooled 6 melts of about 100 atoms (starting temperature 1200 K) at 0.7 K/ps, under 0.3 GPa, and another, PET-MAD, annealed them. r²SCAN+rVV10 then relaxed each glass's atoms and volume at 0 K. The melts were cooled under a load, which was chosen to bring six trial glasses near their measured densities. So fast a quench leaves more disorder than a real glass has, and the composition may really crystallise or unmix. VASP then calculated the cells in r²SCAN+rVV10 at one k-point, without spin. A cell counts as relaxed if no force is over 0.15 eV/Å. A learned potential proposes how the ions follow a strain or a field, and directions in which it slides are pinned. That can leave one cell's modulus a fifth too high. The moduli are Voigt's averages, an upper bound. Neighbours are counted within 0.4 Å of the sum of their covalent radii but not across four-membered rings, and their means are over the atoms. The mean bond length averages each kind of bond's median. The formation energy is from the elements' crystals and molecules, whose runs had their own cutoff and k-meshes, with no correction. The electrons' responses are plain r²SCAN's. The spectrum is of independent electrons on a finer mesh, with the empty bands raised by HSE06's shift. Tauc's line is fitted where α is 100,000 to 400,000 per cm. The index is at 1550 nm, from that spectrum alone. The index leaves out the defects' absorption, below the Tauc gap or under 0.25 eV in r²SCAN. A nearly gapless cell's index can be a fifth from the others'.", "check_against_measurements": {"summary": "Against measurements on chalcogenide films and glasses, this method's mean error, and its root-mean-square error in a change, were: density 3% low and 4% (32 cases, and 1 with no value); Young's modulus 14% low and 20% (32 cases); index 7% high and 11% (18 cases); dielectric constant κ 4% high and 24% (8 cases, and 2 with no value); Tauc gap 22% low and 29% (27 cases). Over amorphous materials of all sorts, they were 1% high and 2% for 50 bond lengths, and 1% high and 13% for 53 coordination numbers. Between like materials the Tauc gap did no better than predicting no change. There were too few cases to judge dielectric constant κ. No formation energy or thermal conductivity was compared.", "properties": {"density": {"bar": "met", "least_change_taken_as_resolved": "10%"}, "Young's modulus": {"bar": "missed, with an error in a change of 20%, against a bar of 13% and 44% for predicting no change", "least_change_taken_as_resolved": "22%"}, "refractive index": {"bar": "missed, with an error in a change of 11%, against a bar of 3.5% and 22% for predicting no change", "least_change_taken_as_resolved": "13%"}, "mean bond length": {"bar": "missed, with an error in a change of 2.7% among films, against a bar of 2% and 22% for predicting no change", "least_change_taken_as_resolved": "4%"}, "mean coordination number": {"bar": "missed, with an error in a change of 13% (15% among films), against a bar of 10% and 69% for predicting no change", "least_change_taken_as_resolved": "17%"}}, "failed": {"Tauc gap, between like materials": "an error in a change of 29%, against a bar of 9% and 24% for predicting no change"}}, "remarks": ["Tauc's line is fitted to the cells' mean r²SCAN spectrum of independent electrons, raised by that much, where α is 100,000 to 400,000 cm⁻¹."], "density_g_per_cm3": {"mean": 3.541, "standard_error": 0.051, "cells": 6}, "youngs_modulus_gpa": {"mean": 19.27, "standard_error": 1.404, "cells": 5}, "refractive_index": {"mean": 2.638, "standard_error": 0.05, "cells": 4}, "static_dielectric_constant": {"mean": 9.36, "standard_error": 0.458, "cells": 4}, "tauc_gap_ev": {"mean": 1.506, "standard_error": 0.088, "cells": 4}, "mean_coordination": {"mean": 2.587, "standard_error": 0.003, "cells": 6}, "mean_bond_length_angstrom": {"mean": 2.349, "standard_error": 0.001, "cells": 6}, "formation_energy_ev_per_atom": {"mean": -0.11, "standard_error": 0.005, "cells": 6}, "reuss_lower_bound_on_youngs_modulus_gpa": 16.228, "neighbours": {"As": {"As": {"number": 1.08, "median_distance_angstrom": 2.513}, "Ge": {"number": 0.144, "median_distance_angstrom": 2.47}, "S": {"number": 1.333, "median_distance_angstrom": 2.277}, "Te": {"number": 0.425, "median_distance_angstrom": 2.65}}, "Ge": {"As": {"number": 0.278, "median_distance_angstrom": 2.47}, "S": {"number": 3.478, "median_distance_angstrom": 2.241}, "Te": {"number": 0.233, "median_distance_angstrom": 2.589}}, "S": {"As": {"number": 0.841, "median_distance_angstrom": 2.277}, "Ge": {"number": 1.134, "median_distance_angstrom": 2.241}, "Te": {"number": 0.022, "median_distance_angstrom": 2.443}}, "Te": {"As": {"number": 1.233, "median_distance_angstrom": 2.65}, "Ge": {"number": 0.35, "median_distance_angstrom": 2.589}, "S": {"number": 0.1, "median_distance_angstrom": 2.443}, "Te": {"number": 0.367, "median_distance_angstrom": 2.744}}}, "spectrum": {"note": "Near and below the gap it includes the defect states that so fast a quench leaves.", "photon_energy_ev": [0.5, 1.0, 1.5, 2.0, 2.5, 3.0, 3.5, 4.0, 4.5], "epsilon_2": [0.0, 0.009, 0.534, 1.721, 2.917, 4.456, 5.99, 7.028, 7.475]}, "notes_on_the_results": {"remarks": ["Cell 6 gave no elastic constants. They came out unstable, which this method's noise can cause.", "HSE06's highest filled and lowest empty levels at Γ, which may be a defect's, lie 1.09, 1.53, 1.28, 1.05 eV apart in the cells. It puts the six levels on each side of the gap 0.49 eV further apart, on average, than r²SCAN does.", "The cells' own indices are 2.691, 2.484, 2.696, 2.676, and those cells' mean density is 3.522 g/cm³."]}, "run_times": ["melt and quench on a learned NEP in LAMMPS, and an anneal on PET-MAD-S 1.6, 6 runs (98 to 102 atoms): 821 to 1,360 s each on 4 vCPUs (AMD EPYC, Intel Xeon).", "r²SCAN+rVV10 relaxation in VASP, 6 runs (98 to 102 atoms): 446 to 1,208 s each on 16 vCPUs (AMD EPYC, Intel Xeon).", "r²SCAN response to a field in VASP, 4 runs (98 to 102 atoms): 2,306 to 3,555 s each on 16 vCPUs (AMD EPYC).", "r²SCAN+rVV10 force constants in VASP, 4 runs (98 to 102 atoms): 421 to 1,080 s each on 16 vCPUs (AMD EPYC, Intel Xeon).", "r²SCAN+rVV10 elastic constants in VASP, 5 runs (98 to 102 atoms): 851 to 1,665 s each on 16 vCPUs (AMD EPYC, Intel Xeon).", "HSE06 levels in VASP, 4 runs (98 to 102 atoms): 184 to 205 s each on 16 vCPUs (AMD EPYC).", "r²SCAN optical spectrum in VASP, 4 runs (98 to 102 atoms): 504 to 1,089 s each on 16 vCPUs (AMD EPYC).", "r²SCAN+rVV10 elastic constants in VASP, with no result: 1,931 s on 16 vCPUs (Intel Xeon)."]}